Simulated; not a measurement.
{"formula": "Ti2TaCo3", "space_group": "P4/mmm", "property": "Bader charges", "method": {"name": "r²SCAN, with Bader's analysis of the density", "program": "our DFT code", "known_error": "In our tests on over 100 crystals, our DFT code's and VASP's mean charges of an element differed by 0.01 e in the median, and by about 0.3 e at most, in perchlorates, where our DFT code's match a calculation with all the electrons."}, "notes": ["Sites are numbered by element in the order of the structure's list, and are given only where an element's atoms differ by 0.05 e or more.", "A Bader charge is not an oxidation state: in a salt it's usually smaller, and in an alloy it also counts how the atoms share the space.", "Our own script averages the atoms' charges, and gives any maximum of the density on a bond between two like atoms of a non-metal or metalloid to those atoms.", "Electrons between the atoms, as in an electride, count as an atom's unless the density has a maximum there.", "The values leave out spin–orbit coupling.", "The remaining notes are on the crystal's structure and ground state.", "r²SCAN puts the magnetic metals Cr, Fe and Co too low in energy beside many of their compounds, so one that has been made can seem unstable, most of all where that element is among its competing phases.", "r²SCAN can give a metal moments that are too large, or that the real one lacks, and can choose the wrong order."], "values": {"mean_charges_e": {"Ti": 1.33, "Ta": 0.81, "Co": -1.16}, "charges_of_unlike_sites_e": {"Co1": -1.34, "Co2": -1.07}, "mean_basin_volumes_Å3": {"Ti": 9.9, "Ta": 14.9, "Co": 15.9}}, "structure": {"cell": {"a": 3.015, "c": 9.06}, "sites": [["Ti", "2g", 0, 0, 0.3364], ["Ta", "1a", 0, 0, 0], ["Co", "1d", 0.5, 0.5, 0.5], ["Co", "2h", 0.5, 0.5, 0.1742]], "relaxed_in": "r²SCAN", "starting_structure": "a calculated one from the Alexandria database"}, "ground_state": {"method": "r²SCAN", "program": "our DFT code", "energy_above_hull_meV_per_atom": 6, "magnetic_order": "ferromagnetic"}, "run_times": {"this_property": ["Our DFT code, r²SCAN single point with Bader charges (6 atoms, 1,024 k-points, spin-polarised): 58 s on 4 vCPUs (AMD EPYC)."]}}